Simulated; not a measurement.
{"material": "amorphous SiO₂/largely crystalline HfO₂ with an oxide layer of 75% Al and 25% Lu", "family": "dipole layers between amorphous silica and largely crystalline hafnia", "design": {"dopant": "Al", "codopant": "Lu", "share": 25}, "added_cations_1e14_per_cm2": {"Al": 5.44, "Lu": 1.81}, "method": "Learned potentials made this structure. NEP89 quenched the two films, and PET-MAD relaxed them, and then, with every mass set to 25 u, melted the middle of the stack at 5000 K, held it at 3200 K for 4.5 ps, cooled it to 1400 K in 9 ps and then to 100 K, and relaxed it. r²SCAN at 500 eV (PAW, Γ point, dipole correction) then relaxed it for up to 12 steps, towards 0.12 eV/Å. Atoms tagged 0 stayed where the potentials put them, and those tagged 2 moved as one body. The undoped stacks' and crystalline oxides' values were calculated beforehand in the DFT code, with the same PAW files. A threshold shift is the vacuum step of a blank, which is the same stack with a layer of HfO₂, less this stack's.", "check_against_measurements": "This method missed its check: for six elements, differences between mean shifts were 0.32 V off, where 0.25 was allowed and predicting no change gives 0.44. That supports a large change's direction, and not its size. The other quantities are unchecked. Measured with Al alone, in other stacks: +40 mV for each 10¹⁴/cm² (Suarez-Segovia et al., IEEE Electron Device Letters), and +0.12 V for 0.56 nm of its oxide (Zheng et al., IEEE Transactions on Electron Devices, 2022). No measured shift was compared for Lu.", "limits": "There is no silicon channel, gate metal or fixed charge, and the layer was put at the interface by hand. The potentials have no explicit long-range electrostatics. PET-MAD's energies favour large dipoles more than r²SCAN's do, so it probably exaggerates differences between layers. The slab's free faces can set its gap. The melt's height is fixed by an assumed volume for each oxide, which the added thickness mostly repeats.", "note": "This is one small glass. Its step scatters from glass to glass by 0.6 to 1.2 V, depending on the layer, so only the mean of many is a prediction. A state's shares are as the DFT code divides it among the atoms, and another division would give other shares.", "zero_of_the_shifts": "The blank only adds HfO₂ to HfO₂, which should shift nothing, yet its vacuum step lies 0.26 ± 0.05 V from that of the stack with no layer, for an unknown cause. So the zero of these shifts is unsure by about that much, and those from the blank were mostly more negative than the measured ones. This layer's mean shift is negative from the blank and positive from the stack with no layer, so the calculation doesn't show which way it moves a threshold.", "threshold_shift_of_all_cells_V": {"mean": -0.041, "standard_error": 0.077, "cells": 127, "mean_from_the_stack_with_no_layer": 0.223}, "r2SCAN": {"vacuum_step_hafnia_less_silica_eV": -1.328, "slab_gap_eV": 4.034, "highest_filled_state_shares": {"O": 0.94, "Si": 0.02, "Hf": 0.01, "Lu": 0.03, "Al": 0.01}, "lowest_empty_state_shares": {"O": 0.4, "Si": 0.01, "Hf": 0.58, "Lu": 0.0, "Al": 0.01}, "threshold_shift_V": -0.494, "largest_force_left_eV_per_angstrom": 0.104, "dopants": {"Al": {"effective_coordination_number": 4.18, "oxygen_bond_angstrom": 1.787, "share_of_its_oxygens_on_Si": 0.45, "share_of_its_oxygens_on_Hf": 0.5}, "Lu": {"effective_coordination_number": 4.74, "oxygen_bond_angstrom": 2.183, "share_of_its_oxygens_on_Si": 0.6, "share_of_its_oxygens_on_Hf": 0.6}}, "Si_O_Si_bridges": 38, "oxygens_on_one_Si": 20, "O_O_bonds": 0}, "structure_from_the_learned_potentials": {"cell_angstrom": [10.5, 10.5, 28.0], "elements": "O O Si O O O O O O Si Si Si Si O O Si O Si O O O Si Si O O Si O O Si O O O O Si O Si Si O O Si O O O O O O O O Si O O O Si O O O O Si Si Si Si O Si Si O O O O O Si O O Hf O O Hf O Hf Hf O O O Hf Hf O O Hf O Hf O Hf O O O Hf O Hf O O O O O Hf O O O O O O O O O O O O O O O O Hf O O Hf Hf O O O Hf O O Hf Hf O O O Hf O O Hf Hf O Hf Hf Hf O O Lu O O Al Al O O O O Al O Al Al O O Al O Lu", "tags": "11001001010010001110111011101010100111100110100101100101011000010011101021212121212121112222221211111221222211121111211111121122221122221221212211111111111111111111", "positions_angstrom": [[4.61, 3.772, 14.242], [1.158, 6.106, 14.13], [0.344, 5.976, 5.93], [9.718, 9.804, 5.119], [4.072, 0.621, 10.976], [4.152, 6.838, 7.617], [7.251, 0.693, 5.003], [8.586, 4.903, 11.296], [0.529, 8.757, 7.237], [2.854, 8.558, 10.441], [0.458, 9.596, 8.61], [3.5, 6.407, 6.19], [6.464, 6.975, 18.215], [6.832, 5.11, 6.48], [0.654, 3.058, 7.662], [5.507, 4.121, 6.349], [7.165, 9.98, 9.478], [8.215, 9.001, 10.285], [1.068, 4.915, 10.665], [6.113, 8.684, 7.623], [4.672, 2.94, 10.382], [4.9, 4.217, 9.43], [4.351, 10.27, 12.314], [4.323, 5.068, 5.733], [10.304, 2.489, 10.042], [2.519, 5.521, 10.904], [3.41, 6.671, 15.275], [5.189, 3.599, 7.857], [0.869, 2.081, 8.913], [5.562, 2.706, 5.477], [5.04, 6.328, 17.908], [8.28, 10.356, 7.206], [7.337, 0.063, 14.205], [6.818, 10.139, 7.89], [4.544, 0.043, 5.087], [3.341, 2.051, 10.704], [7.206, 9.432, 13.041], [1.397, 2.598, 17.462], [9.646, 9.111, 9.504], [5.759, 1.071, 5.64], [3.595, 9.379, 7.237], [3.2, 9.058, 12.01], [8.232, 5.575, 8.864], [9.48, 6.137, 6.86], [2.423, 2.045, 9.364], [8.721, 3.647, 7.21], [3.735, 7.748, 5.228], [3.109, 5.352, 12.428], [0.486, 8.895, 5.603], [10.183, 3.433, 12.69], [5.737, 9.438, 12.339], [1.92, 6.02, 6.408], [4.563, 8.34, 8.041], [6.102, 5.137, 10.118], [1.916, 9.595, 5.158], [3.54, 5.087, 9.698], [0.292, 7.362, 5.034], [0.47, 9.938, 14.311], [6.19, 3.75, 14.696], [8.717, 0.44, 5.735], [3.476, 9.358, 5.609], [0.119, 4.393, 5.451], [10.071, 3.192, 6.446], [7.576, 5.807, 10.28], [9.642, 1.796, 5.733], [0.574, 0.648, 8.233], [2.262, 7.122, 10.798], [4.256, 8.506, 9.621], [0.528, 0.754, 13.402], [8.234, 5.179, 7.347], [8.275, 9.544, 11.811], [5.866, 0.78, 7.236], [6.611, 5.884, 21.47], [7.672, 7.422, 10.497], [4.862, 6.997, 21.179], [7.921, 9.333, 15.664], [6.61, 4.511, 22.942], [4.592, 4.274, 18.667], [1.364, 3.22, 22.57], [2.972, 5.618, 19.29], [3.113, 4.511, 22.941], [6.617, 0.515, 19.293], [8.362, 8.47, 22.566], [3.071, 6.555, 17.274], [1.365, 9.725, 20.984], [1.268, 5.387, 17.241], [8.385, 4.164, 18.733], [9.434, 7.385, 15.783], [3.111, 5.884, 21.468], [3.112, 9.761, 22.942], [10.112, 0.637, 21.466], [10.112, 4.513, 22.943], [3.112, 2.07, 22.997], [6.612, 7.32, 22.995], [1.567, 9.257, 18.803], [1.364, 4.475, 20.986], [10.173, 1.514, 17.747], [10.127, 5.586, 19.325], [7.26, 7.399, 16.851], [1.433, 7.837, 17.356], [10.09, 3.048, 19.127], [8.36, 4.475, 20.988], [8.362, 3.22, 22.57], [9.9, 8.338, 18.768], [10.112, 2.072, 22.994], [3.111, 7.32, 22.993], [4.862, 1.749, 21.18], [10.112, 7.323, 22.994], [8.456, 0.145, 17.353], [3.517, 8.454, 18.381], [3.691, 4.43, 16.921], [8.36, 9.725, 20.982], [6.491, 8.393, 19.044], [9.986, 0.362, 19.384], [4.269, 1.189, 17.326], [3.11, 0.269, 19.392], [8.362, 7.0, 21.179], [1.404, 0.226, 17.57], [7.056, 5.823, 19.22], [6.729, 1.55, 17.345], [8.806, 5.257, 17.102], [6.385, 3.266, 18.534], [2.854, 4.867, 14.338], [6.612, 0.634, 21.47], [7.219, 3.473, 13.496], [3.124, 2.981, 19.206], [10.111, 9.763, 22.936], [1.363, 8.47, 22.566], [4.862, 9.722, 20.985], [1.364, 1.752, 21.179], [8.32, 9.525, 19.004], [1.371, 4.153, 18.862], [4.863, 4.473, 20.984], [6.613, 2.07, 22.996], [6.613, 9.761, 22.941], [4.863, 8.468, 22.569], [6.579, 5.073, 15.497], [8.362, 1.751, 21.179], [3.112, 0.634, 21.47], [10.258, 6.696, 17.579], [1.362, 7.0, 21.178], [4.915, 9.879, 18.606], [10.111, 5.885, 21.47], [4.863, 3.219, 22.568], [2.371, 2.471, 11.906], [6.059, 2.389, 15.65], [3.893, 1.876, 15.176], [4.119, 0.531, 13.676], [1.734, 9.341, 9.609], [10.225, 3.933, 10.962], [10.124, 6.944, 14.192], [6.136, 10.019, 16.867], [8.875, 5.682, 14.079], [0.204, 8.472, 13.474], [8.479, 2.595, 17.277], [8.648, 4.286, 13.059], [1.954, 9.583, 14.876], [2.714, 1.541, 18.154], [1.109, 2.344, 13.128], [2.038, 3.02, 14.522], [7.526, 8.14, 14.017], [7.988, 6.079, 15.688], [9.794, 10.075, 15.41], [2.389, 7.917, 13.771]]}, "structure_after_r2SCAN": {"cell_angstrom": [10.5, 10.5, 28.0], "elements": "O O Si O O O O O O Si Si Si Si O O Si O Si O O O Si Si O O Si O O Si O O O O Si O Si Si O O Si O O O O O O O O Si O O O Si O O O O Si Si Si Si O Si Si O O O O O Si O O Hf O O Hf O Hf Hf O O O Hf Hf O O Hf O Hf O Hf O O O Hf O Hf O O O O O Hf O O O O O O O O O O O O O O O O Hf O O Hf Hf O O O Hf O O Hf Hf O O O Hf O O Hf Hf O Hf Hf Hf O O Lu O O Al Al O O O O Al O Al Al O O Al O Lu", "tags": "11001001010010001110111011101010100111100110100101100101011000010011101021212121212121112222221211111221222211121111211111121122221122221221212211111111111111111111", "positions_angstrom": [[4.52, 3.796, 14.074], [1.076, 6.122, 14.073], [0.344, 5.976, 5.93], [9.718, 9.804, 5.119], [4.08, 0.615, 10.847], [4.152, 6.838, 7.617], [7.251, 0.693, 5.003], [8.556, 4.897, 11.224], [0.529, 8.757, 7.237], [2.842, 8.539, 10.404], [0.458, 9.596, 8.61], [3.5, 6.407, 6.19], [6.344, 7.024, 18.048], [6.832, 5.11, 6.48], [0.654, 3.058, 7.662], [5.507, 4.121, 6.349], [7.166, 9.998, 9.472], [8.217, 9.004, 10.254], [1.016, 4.933, 10.576], [6.113, 8.684, 7.623], [4.68, 2.965, 10.387], [4.88, 4.232, 9.417], [4.367, 10.261, 12.177], [4.323, 5.068, 5.733], [10.319, 2.466, 10.039], [2.47, 5.509, 10.877], [3.343, 6.756, 15.166], [5.189, 3.599, 7.857], [0.88, 2.079, 8.901], [5.562, 2.706, 5.477], [4.916, 6.396, 17.729], [8.28, 10.356, 7.206], [7.263, 0.053, 14.072], [6.818, 10.139, 7.89], [4.544, 0.043, 5.087], [3.351, 2.055, 10.64], [7.161, 9.407, 12.925], [1.292, 2.663, 17.268], [9.645, 9.09, 9.476], [5.759, 1.071, 5.64], [3.595, 9.379, 7.237], [3.186, 9.082, 11.942], [8.216, 5.604, 8.846], [9.48, 6.137, 6.86], [2.448, 2.078, 9.295], [8.721, 3.647, 7.21], [3.735, 7.748, 5.228], [3.007, 5.336, 12.409], [0.486, 8.895, 5.603], [10.147, 3.457, 12.619], [5.734, 9.406, 12.157], [1.92, 6.02, 6.408], [4.563, 8.34, 8.041], [6.067, 5.18, 10.085], [1.916, 9.595, 5.158], [3.505, 5.081, 9.679], [0.292, 7.362, 5.034], [0.408, 9.961, 14.153], [6.092, 3.794, 14.534], [8.717, 0.44, 5.735], [3.476, 9.358, 5.609], [0.119, 4.393, 5.451], [10.071, 3.192, 6.446], [7.544, 5.83, 10.252], [9.642, 1.796, 5.733], [0.574, 0.648, 8.233], [2.239, 7.12, 10.793], [4.255, 8.481, 9.617], [0.461, 0.762, 13.221], [8.234, 5.179, 7.347], [8.302, 9.551, 11.772], [5.866, 0.78, 7.236], [6.497, 5.92, 21.266], [7.653, 7.439, 10.478], [4.748, 7.034, 20.975], [7.863, 9.363, 15.529], [6.496, 4.547, 22.738], [4.478, 4.332, 18.442], [1.25, 3.257, 22.366], [2.86, 5.659, 19.088], [2.999, 4.548, 22.737], [6.506, 0.558, 19.113], [8.249, 8.507, 22.362], [2.944, 6.674, 17.135], [1.251, 9.762, 20.779], [1.164, 5.461, 17.056], [8.269, 4.205, 18.531], [9.324, 7.455, 15.617], [2.997, 5.92, 21.263], [2.998, 9.797, 22.738], [9.998, 0.674, 21.262], [9.998, 4.55, 22.738], [2.999, 2.107, 22.792], [6.499, 7.357, 22.791], [1.407, 9.35, 18.613], [1.25, 4.511, 20.782], [10.064, 1.567, 17.551], [10.012, 5.619, 19.128], [7.169, 7.445, 16.706], [1.29, 7.918, 17.194], [9.977, 3.087, 18.927], [8.247, 4.512, 20.783], [8.249, 3.256, 22.365], [9.743, 8.369, 18.591], [9.998, 2.108, 22.79], [2.998, 7.356, 22.788], [4.748, 1.785, 20.975], [9.998, 7.36, 22.79], [8.361, 0.208, 17.173], [3.379, 8.527, 18.207], [3.568, 4.491, 16.686], [8.247, 9.761, 20.778], [6.356, 8.427, 18.893], [9.904, 0.379, 19.175], [4.17, 1.219, 17.144], [2.983, 0.336, 19.196], [8.248, 7.036, 20.974], [1.303, 0.297, 17.358], [6.932, 5.856, 19.029], [6.628, 1.596, 17.171], [8.691, 5.305, 16.909], [6.262, 3.31, 18.344], [2.769, 4.878, 14.352], [6.498, 0.671, 21.265], [7.155, 3.494, 13.368], [3.027, 3.039, 18.99], [9.998, 9.8, 22.731], [1.25, 8.507, 22.362], [4.748, 9.758, 20.781], [1.25, 1.788, 20.975], [8.178, 9.568, 18.809], [1.255, 4.203, 18.658], [4.749, 4.509, 20.78], [6.499, 2.107, 22.791], [6.499, 9.798, 22.737], [4.749, 8.504, 22.364], [6.462, 5.129, 15.328], [8.248, 1.788, 20.974], [2.998, 0.671, 21.266], [10.133, 6.748, 17.402], [1.248, 7.037, 20.973], [4.79, 9.929, 18.425], [9.997, 5.922, 21.266], [4.749, 3.256, 22.364], [2.368, 2.441, 11.839], [5.962, 2.435, 15.486], [3.82, 1.87, 14.996], [4.171, 0.514, 13.543], [1.732, 9.345, 9.599], [10.184, 3.944, 10.892], [10.052, 6.963, 14.056], [6.063, 10.037, 16.727], [8.8, 5.71, 13.95], [0.142, 8.484, 13.342], [8.363, 2.648, 17.088], [8.603, 4.29, 12.969], [1.897, 9.625, 14.714], [2.607, 1.6, 17.951], [1.064, 2.354, 13.011], [1.957, 3.017, 14.422], [7.416, 8.115, 13.907], [7.864, 6.148, 15.503], [9.738, 10.118, 15.257], [2.326, 7.914, 13.646]]}, "run_times": ["melt and quench of 2 cells with the learned potential PET-MAD, 64 runs (164 atoms): 2,126 to 6,002 s each on 4 vCPUs (AMD EPYC, Intel Xeon).", "r²SCAN relaxation, 128 runs (164 atoms): 113 to 1,000 s each on 16 vCPUs (AMD EPYC, Intel Xeon).", "HSE06 single point, 4 runs (164 atoms): 379 to 558 s each on 16 vCPUs (AMD EPYC)."]}